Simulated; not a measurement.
{"material": "amorphous SiO₂/largely crystalline HfO₂ with an oxide layer of 50% Dy and 50% Pr", "family": "dipole layers between amorphous silica and largely crystalline hafnia", "design": {"dopant": "Pr", "codopant": "Dy", "share": 50}, "added_cations_1e14_per_cm2": {"Dy": 3.63, "Pr": 3.63}, "method": "Learned potentials made this structure. NEP89 quenched the two films, and PET-MAD relaxed them, and then, with every mass set to 25 u, melted the middle of the stack at 5000 K, held it at 3200 K for 4.5 ps, cooled it to 1400 K in 9 ps and then to 100 K, and relaxed it. r²SCAN in our DFT code at 500 eV (PAW, Γ point, dipole correction) then relaxed it for up to 12 steps, towards 0.12 eV/Å. Atoms tagged 0 stayed where the potentials put them, and those tagged 2 moved as one body. The undoped stacks' and crystalline oxides' values were calculated beforehand in our DFT code, with the same PAW files. A threshold shift is the vacuum step of a blank, which is the same stack with a layer of HfO₂, less this stack's. The learned potential is poor for open 4f shells, so it melted Y in place of Dy, and only the DFT relaxation tells the two apart. There Dy is trivalent, with its 4f electrons held in the core, so their levels are left out of the gap. The learned potential is poor for open 4f shells, so it melted La in place of Pr, and only the DFT relaxation tells the two apart. There Pr is trivalent, with its 4f electrons held in the core, so their levels are left out of the gap.", "check_against_measurements": "This method missed its check: for six elements, differences between mean shifts were 0.32 V off, where 0.25 was allowed and predicting no change gives 0.44. That supports a large change's direction, and not its size. The other quantities are unchecked. Measured with Dy alone, in other stacks: about −0.25 V from a 1 nm cap, of which an unknown share reached the interface (Van Elshocht et al., Journal of Vacuum Science and Technology B 27, 209, 2009). No measured shift was compared for Pr.", "limits": "There is no silicon channel, gate metal or fixed charge, and the layer was put at the interface by hand. The potentials have no explicit long-range electrostatics. PET-MAD's energies favour large dipoles more than r²SCAN's do, so it probably exaggerates differences between layers. The slab's free faces can set its gap. The melt's height is fixed by an assumed volume for each oxide, which the added thickness mostly repeats.", "note": "This is one small glass. Its step scatters from glass to glass by 0.6 to 1.2 V, depending on the layer, so only the mean of many is a prediction. A state's shares are as our DFT code divides it among the atoms, and another division would give other shares.", "caution": "Some of these results are doubtful; see the notes after them.", "zero_of_the_shifts": "The blank only adds HfO₂ to HfO₂, which should shift nothing, yet its vacuum step lies 0.26 ± 0.05 V from that of the stack with no layer, for an unknown cause. So the zero of these shifts is unsure by about that much, and those from the blank were mostly more negative than the measured ones.", "threshold_shift_of_all_cells_V": {"mean": -0.549, "standard_error": 0.068, "cells": 128, "mean_from_the_stack_with_no_layer": -0.284}, "r2SCAN": {"vacuum_step_hafnia_less_silica_eV": -0.097, "slab_gap_eV": 3.573, "highest_filled_state_shares": {"O": 0.95, "Si": 0.0, "Hf": 0.05, "Pr": 0.0, "Dy": 0.0}, "lowest_empty_state_shares": {"O": 0.59, "Si": 0.38, "Hf": 0.0, "Pr": 0.01, "Dy": 0.02}, "threshold_shift_V": -1.005, "largest_force_left_eV_per_angstrom": 0.178, "dopants": {"Dy": {"effective_coordination_number": 4.51, "oxygen_bond_angstrom": 2.194, "share_of_its_oxygens_on_Si": 0.57, "share_of_its_oxygens_on_Hf": 0.29}, "Pr": {"effective_coordination_number": 5.19, "oxygen_bond_angstrom": 2.413, "share_of_its_oxygens_on_Si": 0.5, "share_of_its_oxygens_on_Hf": 0.5}}, "Si_O_Si_bridges": 41, "oxygens_on_one_Si": 13, "O_O_bonds": 0}, "structure_from_the_learned_potentials": {"cell_angstrom": [10.5, 10.5, 29.0], "elements": "O Si O Si O O Si Si O Si O Si O O O O Si O O O O Si Si O O O Si O O O O O Si O O O O Si O O O O Si O O Si Si Si O O O Si O O Si O O O O O O Si Si O O O O O Si Si Si Si O O O O O Hf O Hf O Hf O O O O Hf O O O Hf O O O Hf Hf O O O O O Hf O O O Hf O O O O O Hf Hf Hf Hf Hf Hf O O Hf O O O O Hf Hf O Hf O O Hf O Hf O O O O Hf Hf Hf O O O O O O O Pr O Pr O O O Pr Dy O O O Dy O Pr O Dy Dy", "tags": "11000111100000111010100001100110101010001001010000001100100111111111110012121112111122121221121111122122122212211212212221221212222211112212121111111111111111111111", "positions_angstrom": [[1.612, 4.588, 15.974], [7.666, 2.965, 11.071], [5.775, 4.204, 5.405], [0.482, 7.724, 6.049], [7.397, 4.171, 7.415], [2.829, 3.566, 9.804], [5.96, 9.345, 10.678], [8.096, 8.768, 15.274], [6.422, 3.111, 12.022], [7.151, 4.893, 5.968], [1.87, 5.605, 8.284], [2.647, 4.184, 8.294], [4.549, 8.046, 6.306], [10.038, 4.964, 7.28], [7.167, 2.725, 9.528], [9.131, 8.22, 14.073], [6.294, 6.377, 9.704], [0.224, 9.252, 5.504], [6.886, 8.001, 9.946], [6.677, 8.81, 7.419], [5.892, 9.205, 12.22], [1.114, 0.074, 5.957], [10.056, 5.0, 5.649], [2.691, 8.866, 8.21], [0.391, 0.531, 7.325], [2.663, 4.736, 12.163], [2.393, 3.371, 11.358], [0.072, 7.45, 7.624], [1.223, 1.496, 5.176], [10.353, 5.856, 9.841], [0.863, 2.771, 11.379], [8.544, 4.627, 5.144], [3.022, 8.849, 9.81], [0.797, 4.043, 5.168], [5.01, 0.94, 13.966], [3.434, 2.932, 5.46], [6.983, 10.272, 9.771], [5.918, 7.465, 6.938], [4.088, 4.281, 7.559], [10.306, 6.548, 5.166], [2.545, 0.314, 13.331], [8.363, 1.619, 7.51], [0.286, 5.98, 8.305], [7.817, 5.856, 9.513], [2.669, 10.062, 6.01], [9.409, 6.735, 13.434], [9.507, 0.617, 8.132], [7.537, 9.067, 8.765], [5.611, 6.534, 8.23], [2.092, 7.518, 5.997], [8.942, 9.605, 8.237], [4.738, 3.371, 6.363], [8.726, 1.853, 11.644], [10.046, 1.181, 9.568], [7.131, 2.637, 7.9], [1.788, 3.089, 7.422], [9.043, 6.789, 11.834], [5.706, 2.26, 7.133], [6.842, 6.506, 6.0], [6.884, 7.694, 15.358], [2.258, 10.062, 10.66], [10.226, 1.589, 11.113], [3.563, 1.57, 13.689], [1.254, 8.752, 12.934], [5.523, 5.854, 10.968], [4.591, 9.289, 9.863], [0.414, 6.164, 13.71], [2.719, 7.513, 10.596], [1.636, 10.079, 12.149], [8.961, 5.691, 10.645], [1.808, 2.898, 5.784], [3.081, 8.616, 6.644], [4.237, 5.916, 17.922], [1.949, 8.995, 23.852], [0.345, 3.004, 18.031], [5.45, 8.993, 23.848], [8.921, 7.907, 19.999], [0.087, 6.639, 19.703], [8.934, 0.184, 20.183], [3.7, 2.596, 23.414], [2.701, 1.034, 17.842], [3.458, 1.794, 19.707], [7.153, 5.378, 18.114], [5.338, 2.754, 20.029], [3.702, 4.065, 22.023], [7.202, 4.064, 22.032], [5.372, 4.172, 18.572], [1.958, 6.552, 23.796], [0.508, 8.328, 18.717], [0.199, 4.068, 22.035], [7.199, 2.591, 23.418], [1.863, 2.737, 20.169], [5.384, 0.208, 19.978], [8.949, 6.551, 23.803], [3.876, 6.819, 19.713], [0.198, 1.661, 19.666], [7.306, 0.23, 18.145], [3.531, 8.49, 18.528], [2.008, 6.017, 20.046], [1.953, 3.744, 23.843], [7.204, 1.339, 21.832], [5.633, 9.376, 18.455], [3.708, 6.593, 21.837], [0.192, 1.342, 21.837], [8.92, 5.349, 20.156], [5.452, 5.182, 22.32], [0.197, 9.314, 22.038], [7.202, 6.592, 21.841], [7.254, 8.199, 18.176], [3.698, 9.313, 22.031], [8.948, 3.742, 23.851], [9.098, 4.16, 18.233], [2.019, 2.732, 16.729], [3.701, 7.844, 23.424], [1.902, 9.706, 18.221], [0.199, 7.847, 23.431], [8.95, 5.183, 22.327], [1.982, 0.123, 20.147], [5.451, 1.299, 23.784], [7.2, 7.844, 23.428], [3.698, 1.338, 21.832], [6.759, 2.8, 17.928], [7.202, 9.311, 22.033], [5.451, 6.549, 23.797], [9.03, 9.375, 18.567], [0.198, 2.595, 23.422], [5.131, 10.031, 16.604], [5.451, 10.427, 22.314], [0.202, 6.594, 21.846], [8.948, 8.995, 23.856], [1.948, 10.431, 22.32], [5.447, 3.741, 23.844], [7.251, 6.771, 19.693], [1.827, 9.049, 16.262], [3.572, 7.096, 14.314], [10.27, 5.741, 17.963], [1.948, 1.303, 23.788], [8.948, 10.431, 22.321], [7.113, 1.589, 19.664], [1.953, 5.184, 22.322], [3.692, 3.25, 18.003], [8.946, 1.3, 23.795], [9.179, 9.036, 16.459], [5.442, 5.425, 20.197], [5.672, 4.384, 14.772], [8.876, 2.679, 19.68], [7.473, 10.203, 14.878], [6.317, 1.447, 15.956], [0.238, 0.407, 12.096], [5.055, 9.052, 14.383], [8.549, 5.572, 14.143], [0.534, 2.028, 15.384], [0.062, 0.28, 18.104], [2.546, 6.652, 16.369], [5.03, 4.464, 12.739], [5.565, 7.942, 19.996], [8.719, 4.233, 11.236], [3.17, 2.351, 15.029], [10.301, 4.112, 14.848], [3.484, 2.456, 12.262], [0.351, 10.234, 15.058], [8.701, 3.965, 16.257], [7.105, 5.504, 15.781], [2.224, 6.833, 12.574]]}, "structure_after_r2SCAN": {"cell_angstrom": [10.5, 10.5, 29.0], "elements": "O Si O Si O O Si Si O Si O Si O O O O Si O O O O Si Si O O O Si O O O O O Si O O O O Si O O O O Si O O Si Si Si O O O Si O O Si O O O O O O Si Si O O O O O Si Si Si Si O O O O O Hf O Hf O Hf O O O O Hf O O O Hf O O O Hf Hf O O O O O Hf O O O Hf O O O O O Hf Hf Hf Hf Hf Hf O O Hf O O O O Hf Hf O Hf O O Hf O Hf O O O O Hf Hf Hf O O O O O O O Pr O Pr O O O Pr Dy O O O Dy O Pr O Dy Dy", "tags": "11000111100000111010100001100110101010001001010000001100100111111111110012121112111122121221121111122122122212211212212221221212222211112212121111111111111111111111", "positions_angstrom": [[1.069, 4.564, 15.618], [7.504, 3.0, 11.066], [5.775, 4.204, 5.405], [0.482, 7.724, 6.049], [7.397, 4.171, 7.415], [2.791, 3.549, 9.763], [5.923, 9.465, 10.639], [7.666, 8.851, 14.845], [6.252, 3.084, 11.997], [7.151, 4.893, 5.968], [1.87, 5.605, 8.284], [2.647, 4.184, 8.294], [4.549, 8.046, 6.306], [10.038, 4.964, 7.28], [7.091, 2.738, 9.511], [8.725, 8.397, 13.636], [6.308, 6.418, 9.676], [0.224, 9.252, 5.504], [6.796, 8.048, 9.934], [6.677, 8.81, 7.419], [5.847, 9.309, 12.17], [1.114, 0.074, 5.957], [10.056, 5.0, 5.649], [2.691, 8.866, 8.21], [0.391, 0.531, 7.325], [2.464, 4.749, 12.041], [2.176, 3.395, 11.25], [0.072, 7.45, 7.624], [1.223, 1.496, 5.176], [10.36, 5.749, 9.831], [0.614, 2.952, 11.205], [8.544, 4.627, 5.144], [3.026, 8.981, 9.79], [0.797, 4.043, 5.168], [4.753, 1.063, 13.729], [3.434, 2.932, 5.46], [7.009, 10.31, 9.731], [5.918, 7.465, 6.938], [4.088, 4.281, 7.559], [10.306, 6.548, 5.166], [2.479, 0.1, 13.105], [8.363, 1.619, 7.51], [0.286, 5.98, 8.305], [7.834, 5.96, 9.342], [2.669, 10.062, 6.01], [9.091, 6.875, 13.203], [9.507, 0.617, 8.132], [7.537, 9.067, 8.765], [5.611, 6.534, 8.23], [2.092, 7.518, 5.997], [8.942, 9.605, 8.237], [4.738, 3.371, 6.363], [8.588, 1.917, 11.637], [9.968, 1.198, 9.563], [7.131, 2.637, 7.9], [1.788, 3.089, 7.422], [8.951, 6.898, 11.577], [5.706, 2.26, 7.133], [6.842, 6.506, 6.0], [6.363, 7.911, 14.799], [2.051, 10.127, 10.475], [10.075, 1.693, 11.076], [3.259, 1.532, 13.472], [0.833, 8.734, 12.568], [5.577, 5.813, 10.913], [4.547, 9.564, 9.825], [0.05, 6.285, 13.63], [2.868, 7.664, 10.646], [1.424, 10.055, 11.964], [8.894, 5.698, 10.521], [1.808, 2.898, 5.784], [3.081, 8.616, 6.644], [3.58, 5.896, 17.425], [1.272, 8.948, 23.332], [-0.356, 2.956, 17.541], [4.772, 8.946, 23.327], [8.266, 7.846, 19.507], [-0.576, 6.566, 19.174], [8.308, 0.137, 19.681], [3.023, 2.548, 22.894], [2.075, 0.996, 17.382], [2.814, 1.78, 19.224], [6.499, 5.379, 17.639], [4.704, 2.737, 19.527], [3.025, 4.018, 21.503], [6.524, 4.017, 21.512], [4.728, 4.153, 18.061], [1.281, 6.505, 23.276], [-0.108, 8.281, 18.278], [-0.478, 4.021, 21.515], [6.521, 2.544, 22.898], [1.194, 2.702, 19.649], [4.728, 0.191, 19.472], [8.271, 6.504, 23.283], [3.213, 6.79, 19.205], [-0.452, 1.604, 19.163], [6.709, 0.212, 17.673], [2.894, 8.461, 17.999], [1.344, 5.975, 19.501], [1.276, 3.696, 23.323], [6.526, 1.292, 21.312], [4.984, 9.362, 17.969], [3.03, 6.546, 21.317], [-0.486, 1.295, 21.317], [8.246, 5.295, 19.642], [4.775, 5.135, 21.8], [-0.48, 9.266, 21.518], [6.525, 6.544, 21.321], [6.59, 8.163, 17.676], [3.021, 9.266, 21.511], [8.27, 3.695, 23.331], [8.395, 4.074, 17.784], [1.417, 2.723, 16.32], [3.023, 7.797, 22.904], [1.251, 9.676, 17.735], [-0.478, 7.8, 22.911], [8.272, 5.136, 21.807], [1.293, 0.094, 19.646], [4.773, 1.252, 23.264], [6.522, 7.796, 22.908], [3.021, 1.291, 21.312], [6.233, 2.828, 17.522], [6.524, 9.264, 21.513], [4.774, 6.502, 23.277], [8.4, 9.301, 18.093], [-0.48, 2.548, 22.902], [4.649, 10.06, 16.104], [4.773, 10.38, 21.794], [-0.476, 6.547, 21.326], [8.27, 8.947, 23.336], [1.27, 10.383, 21.8], [4.77, 3.694, 23.324], [6.579, 6.754, 19.207], [1.199, 9.053, 15.8], [3.096, 7.152, 14.032], [9.543, 5.692, 17.418], [1.27, 1.256, 23.268], [8.27, 10.384, 21.801], [6.476, 1.564, 19.204], [1.275, 5.137, 21.801], [3.046, 3.232, 17.567], [8.268, 1.253, 23.274], [8.672, 8.739, 16.101], [4.764, 5.397, 19.679], [5.201, 4.51, 14.556], [8.239, 2.632, 19.256], [7.55, 10.452, 14.626], [6.103, 1.496, 15.582], [0.169, 0.583, 12.079], [4.443, 9.1, 14.04], [8.11, 5.77, 13.829], [-0.052, 2.105, 14.911], [-0.596, 0.234, 17.536], [1.865, 6.692, 15.962], [4.762, 4.464, 12.524], [4.898, 7.922, 19.498], [8.514, 4.307, 11.193], [2.638, 2.29, 14.706], [9.736, 4.172, 14.543], [3.181, 2.378, 12.049], [-0.325, 10.332, 14.691], [7.997, 3.894, 15.774], [6.621, 5.716, 15.443], [1.838, 6.82, 12.347]]}, "notes_on_the_results": {"known_limit": "Where our DFT code holds a lanthanide's 4f shell in the core, it uses pslibrary's PAW files with an added f projector. That projector was set by agreement with VASP, so a repeat in VASP isn't wholly independent. "}, "run_times": ["melt and quench of 2 cells with the learned potential PET-MAD, 64 runs (164 atoms): 3,172 to 6,674 s each on 4 vCPUs (AMD EPYC, Intel Xeon).", "r²SCAN relaxation in our DFT code, 128 runs (164 atoms): 151 to 1,107 s each on 16 vCPUs (AMD EPYC, Intel Xeon).", "HSE06 single point in our DFT code, 4 runs (164 atoms): 592 to 872 s each on 16 vCPUs (AMD EPYC, Intel Xeon)."]}